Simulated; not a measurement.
{"formula": "Ca2La4As3N2", "space_group": "I4/mmm", "property": "relaxed structure and formation energy", "method": {"name": "r²SCAN+rVV10", "program": "dft"}, "notes": ["A learned potential took the relaxation's first steps, and DFT finished it. No distortion of lower symmetry was looked for, except any that an order of spins or orbitals brings, so the crystal may be unstable against one.", "The hull is built from a list of measured and predicted phases of these elements, in the same method. Most of those were relaxed by a learned potential and then loosely by DFT, which in a few left the potential's cell as it was.", "The states at the Fermi level are averaged over about 0.1 eV.", "A label such as As1 counts that element's sites, in the structure's order.", "Our list of phases has no other structure of this formula, so none was compared."], "values": {"formation_energy_eV_per_atom": -1.472, "energy_above_hull_meV_per_atom": 101, "cohesive_energy_eV_per_atom": 5.12, "band_gap_eV": 0.0, "states_at_fermi_level_per_eV_per_atom": 0.25, "unenhanced_sommerfeld_coefficient_mJ_per_K2_per_mol_of_atoms": 0.58, "density_g_per_cm3": 5.22, "volume_Å3_per_atom": 25.67, "magnetic_order": "none", "dimensions_of_bonding": 3, "is_polar": false, "nearest_neighbours_Å": {"Ca–N": 2.33, "La–N": 2.46, "Ca–As": 2.94, "La–As": 3.2}, "neighbours": {"Ca": "1 N at 2.33 Å and 5 As (1 at 2.94 and 4 at 3.48 Å) [CaNAs₅ octahedron, uneven bonds, angles 80 to 100°]", "La": "2 N at 2.46 Å (160° apart), 4 As (2 at 3.20 and 2 at 3.23 Å) and 4 La at 3.43 Å [LaN₂As₄ octahedron, angles 82 to 98°]", "As1": "8 La at 3.20 Å", "As2": "5 Ca (1 at 2.94 and 4 at 3.48 Å) and 4 La at 3.23 Å", "N": "1 Ca at 2.33 Å and 4 La at 2.46 Å"}, "shortest_distances_of_other_pairs_Å": {"Ca–La": 3.68}, "lowest_mixture_of_other_formulas": [{"formula": "LaAs", "space_group": "Fm-3m", "share_of_atoms": 0.43, "formation_energy_eV_per_atom": -1.834, "structure_is_from": "the Materials Project"}, {"formula": "Ca3AsN", "space_group": "Pnma", "share_of_atoms": 0.289, "formation_energy_eV_per_atom": -1.329, "structure_is_from": "the Materials Project"}, {"formula": "La6N5", "space_group": "C2/m", "share_of_atoms": 0.273, "formation_energy_eV_per_atom": -1.466, "structure_is_from": "Alexandria"}, {"formula": "Ca", "share_of_atoms": 0.008}], "energy_above_that_mixture_meV_per_atom": 101}, "structure": {"cell": {"a": 4.846, "c": 24.048}, "sites": [["Ca", "4e", 0, 0, 0.298], ["La", "8g", 0, 0.5, 0.0869], ["As", "2a", 0, 0, 0], ["As", "4e", 0, 0, 0.1759], ["N", "4e", 0, 0, 0.3951]], "relaxed_in": "r²SCAN+rVV10", "before_relaxation": {"source": "a calculated one from the Alexandria database", "space_group": "I4/mmm", "cell": {"a": 4.875, "c": 24.174}, "sites": [["Ca", "4e", 0, 0, 0.2982], ["La", "8g", 0, 0.5, 0.0871], ["As", "2a", 0, 0, 0], ["As", "4e", 0, 0, 0.1756], ["N", "4e", 0, 0, 0.3953]]}}, "notes_on_the_results": {"notes": ["Through its 5 As and 1 N, Ca shares faces with 4 La, edges with 8 Ca, and corners with 4 Ca (Ca–As–Ca 159°) and 12 La. Through its 4 As and 2 N, La shares faces with 2 Ca and 4 La, edges with 3 La, and corners with 6 Ca and 8 La (La–N/As–La 115 to 180°).", "The formation energy is relative to fcc Ca, double hcp La, grey As and N₂ molecules.", "No lower state came from starting with parallel spins."], "on_the_method": {"known_error": "On compounds with a large volume per atom in our tests, it missed measured formation enthalpies by 0.06 eV per atom and volumes by 1.7% on average. Its competing phases and elements may have used any of our builds. Put on one zero, their energies agreed within 0.13 meV per atom in nine of ten, but about one magnetic run in fifty ended in another state."}}, "run_times": {"relaxation_and_ground_state": ["The learned potential PET-MAD, first guess at the structure, which DFT may not use (11 atoms): 12 s on 4 vCPUs (AMD EPYC).", "r²SCAN+rVV10 single point, 5 runs (11 atoms): from 21 s (49 k-points, spin-polarised) to 37 s (100 k-points, spin-polarised, light settings) on 4 vCPUs (Intel Xeon), summing to 2.3 min.", "r²SCAN+rVV10 relaxation (11 atoms, 128 k-points, 6 steps): 15 s on 16 vCPUs (Intel Xeon).", "r²SCAN+rVV10 single point with band energies (11 atoms, 243 k-points, bands at 87 k-points): 21 s on 16 vCPUs (Intel Xeon).", "Together these used 19 vCPU-minutes."]}}